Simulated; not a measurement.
{"formula": "MgZnSe2", "space_group": "Pmn2_1", "property": "point defect", "of": {"defect": "F on Se's site", "site": ["Se", "2a", 0, 0.0958, 0.6168]}, "method": {"name": "r²SCAN+rVV10 supercell at one k-point, searched from several starting structures in PBEsol, corrected for its size, and set against HSE06's band edges", "program": "VASP 6.6.1, with our DFT code for the band edges and the permittivity, and pydefect 0.10.1 for the correction", "known_error": "Twenty donors' levels were 0.15 eV from measured ones on average, but the seven deeper than 0.1 eV were 0.4 off and the worst 1.4; formation energies were 0.5 eV off for Schottky and Frenkel pairs, nearly all in halides, and a like calculation of neutral oxygen vacancies was 0.8 eV off."}, "notes": ["Charges from +1 to −1 were calculated, in a supercell of 48 atoms whose images lie 9.8 Å apart. There, at one mean-value k-point, away from Γ, VASP relaxed 13 defect structures with PBEsol, and then, with r²SCAN+rVV10, the best at each charge that the defect held. A relaxation stops, often at its first step in the second functional, once it is predicted to gain under 4 meV more in the first or 8 meV in the second, and that gain is counted. One that runs out of steps may have up to 50 meV left. The size correction (after Kumagai and Oba) uses a static permittivity of 7.6 to 8.2 by axis. Of two sites it is on the one that is lowest at a charge of +1, by 0.78 eV in PBEsol. Its other charges were started only there, and on another site its levels may differ.", "The remaining notes are on the crystal's structure and ground state.", "The gap in r²SCAN+rVV10 is typically 20 to 30% too narrow, by our tests."], "caution": "Some of these results are doubtful; see the notes after them.", "values": {"host_band_gap_eV": 3.01, "stable_charges": null, "transition_levels": [{"charges": "+1/0", "above_valence_band_eV": null, "below_conduction_band_eV": null}, {"charges": "0/-1", "above_valence_band_eV": null, "below_conduction_band_eV": null}], "formation_energy_with_fermi_level_at_valence_band_top_eV": {"+1": -0.28, "0": null, "-1": 4.39}, "formation_energy_with_fermi_level_in_mid_gap_eV": null, "growth_for_these_energies": {"favours_the_defect": "most", "chemical_potentials_from_elements_at_0_K_eV": {"F": -5.16, "Se": -1.66}, "in_equilibrium_with": ["the phases into which the crystal would decompose, in its place", "elemental Zn", "solid MgSe from the Materials Project", "solid ZnSe from the Materials Project", "solid MgF₂ from the Materials Project"]}, "unpaired_electrons": {"+1": 0, "0": 1, "-1": 0}}, "structure": {"cell": {"a": 4.079, "b": 7.131, "c": 6.657}, "sites": [["Mg", "2a", 0, 0.0864, 0], ["Zn", "2a", 0, 0.4209, 0.499], ["Se", "2a", 0, 0.0958, 0.6168], ["Se", "2a", 0, 0.4262, 0.129]], "relaxed_in": "r²SCAN+rVV10", "starting_structure": "a calculated one from the Alexandria database"}, "ground_state": {"method": "r²SCAN+rVV10", "program": "our DFT code", "energy_above_hull_meV_per_atom": 27, "magnetic_order": "none"}, "notes_on_the_results": {"notes": ["Aligned by the mean electrostatic potential, HSE06's valence-band top lies 0.34 eV below r²SCAN+rVV10's, and its conduction-band bottom 0.17 eV above r²SCAN+rVV10's, whose gap is 2.50 eV with the supercell's settings. Unless it is said below, a deep level stays put while those edges move, so its depth changes by that edge's shift.", "The charges' crossing (+1/−1) lies 2.34 eV above the valence-band top.", "At a charge of +1, it has 3 Mg at 2.09 Å, where Se had 1 Zn at 2.45 Å and 3 Mg at 2.54 Å (of which 1 Zn is now 3.84 Å away), and lies 0.7 Å off the site. At a charge of −1, it has 3 Mg at 1.97 to 2.10 Å, where Se had 1 Zn at 2.45 Å and 3 Mg at 2.54 Å (of which 1 Zn is now 3.15 Å away), and lies 1.4 Å off the site, and one Zn atom has moved 0.7 Å towards the defect's site. At a charge of 0 the defect has the localised electron. 38% of its orbital is on one Zn, with 32% in all on three Se nearby. The Zn's 3 bonds to Se, of 2.39 Å, lengthen by 0.13 Å. The Zn moves 0.77 Å relative to those neighbours.", "These energies put the crystal 27 meV per atom above its competing phases of other formulas, which is within the functional's error, so it is taken as level with them, which narrows the chemical potentials' range or fixes them.", "The following capture's numbers are only for information, and aren't settled, since the energy of one of its two charges isn't. At a charge of 0 the defect can capture a hole from the valence-band top, which frees 2.21 eV. The atoms then move, by 6.6 amu^½ Å in mass-weighted distance, and give 1.00 eV to phonons, so the emission peaks at 1.22 eV. Of that relaxation, 0.12 eV is the correction for the cell's size, mostly for the ions' polarisation beyond it. The motion and its forces are only those within the cell. By the forces that set off that motion, the phonons' mean energy is 21 meV, and so the Huang–Rhys factor is 47. That makes the band 0.34 eV wide at half its height in the cold, and 0.55 eV at 300 K. The two states' parabolas cross 0.37 eV up, which is the classical barrier to capture without light. Any error in HSE06's gap passes into these energies.", "At a charge of 0 the electron is loosely trapped. In our tests such ones came out up to 1.1 eV deeper than in HSE06, so that charge's energy and levels aren't settled. That charge may be the lowest in mid-gap, so the energy there isn't settled.", "These numbers aren't settled, and are only for information. The charges that came out stable are +1, 0 and −1. With the Fermi level at the valence-band top, the formation energy came out at 1.93 eV at a charge of 0. A localised carrier's energy is from an orbital of the distorted cell without it, and moves with its band edge from r²SCAN to HSE06. Counted from the valence-band top, the runs put the level (+1/0) at 2.21 eV and the level (0/−1) at 2.46 eV. In mid-gap the formation energy came out at 1.22 eV.", "F₂ is taken as no richer than at 1000 K and 1 bar, and all else is at 0 K. With the Fermi level less than 0.28 eV above the valence-band top its energy is below zero, so it would form until it had pushed the Fermi level back.", "Only the nearest neighbours are listed, so longer bonds may be left out. HSE06 often makes so wide a gap too narrow, by a few tenths of an eV or, in the widest, by over 2 eV, so levels may lie further from one edge or both than is given, and one just inside the true gap may be missed. The edges' error also passes into the formation energies of charged states, and of those with a shallow or localised carrier.", "Another form of this crystal is 3 meV per atom lower, so this one may be unstable to a distortion that this supercell can't hold."]}, "run_times": {"this_property": ["Our DFT code, r²SCAN single point, 2 runs (8 atoms): 9 s (54 k-points) and 15 s (192 k-points) on 4 vCPUs (AMD EPYC).", "Our DFT code, r²SCAN single point with band energies, 3 runs (8 atoms): from 8 s (54 k-points, bands at 4 k-points) to 15 s (108 k-points, bands at 4 k-points) on 4 vCPUs (AMD EPYC), summing to 37 s.", "Our DFT code, HSE06 single point (8 atoms, 54 k-points): 28 s on 16 vCPUs (AMD EPYC).", "Our DFT code, r²SCAN DFPT Γ-point phonons, permittivity and Born charges with their ground state (8 atoms, 90 k-points, further k-points of its own for the field's response): 63 s on 16 vCPUs (AMD EPYC).", "pydefect, finite-size charge corrections, 15 runs: 1 to 4 s each on 4 vCPUs (AMD EPYC), summing to 31 s.", "Its runs, timed or not, include those on the perfect crystal, and any on an element, but not those behind its hull of competing phases."]}}